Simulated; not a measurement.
{"formula": "CsC2AsH6Se2", "space_group": "C2/c", "property": "band gap under pressure", "method": {"name": "r²SCAN, from cells of slightly less and more volume with the shape and atoms relaxed, at 0 K", "program": "dft", "known_error": "In our tests of r²SCAN on nine mostly stiff crystals without moments, the gap's dE/d ln V was on average 1.0 eV from the measured one and its dE/dP 7 meV per GPa, though a soft crystal's error per GPa can be many times that."}, "notes": ["The remaining notes are on the crystal's structure and ground state.", "The gap in r²SCAN is typically 20 to 30% too narrow, by our tests."], "caution": "Some of these results are doubtful; see the notes after them.", "values": {"gap_slope_with_pressure_meV_per_GPa": 27.6, "gap_slope_with_log_volume_eV": -0.24, "least_direct_gap_slope_with_log_volume_eV": -0.24, "hydrostatic_bulk_modulus_GPa": 8.8}, "structure": {"cell": {"a": 9.955, "b": 10.143, "c": 9.826, "beta": 116.33}, "sites": [["Cs", "4e", 0, 0.1084, 0.25], ["C", "8f", 0.1338, 0.4451, 0.9064], ["As", "4e", 0, 0.6729, 0.25], ["H", "8f", 0.0676, 0.4812, 0.4304], ["H", "8f", 0.1996, 0.3876, 1.0081], ["H", "8f", 0.2058, 0.4925, 0.8636], ["Se", "8f", 0.137, 0.2102, 0.6574]], "relaxed_in": "r²SCAN", "starting_structure": "a measured one from the Crystallography Open Database"}, "ground_state": {"method": "r²SCAN", "program": "dft", "energy_above_hull_meV_per_atom": 70, "band_gap_eV": 2.76, "magnetic_order": "none"}, "notes_on_the_results": {"notes": ["With 2% less and more volume (steps of 0.02 in ln V), and the shape and atoms relaxed, the pressure changes by +0.19 and −0.16 GPa, which is a bulk modulus of 8.8 GPa. Each 1% of volume changes a by 0.26%, b by 0.27% and c by 0.29%, and the angles too.", "The r²SCAN gap changes by +6 meV when squeezed and by −4 meV when stretched, so dE/d ln V is −0.24 eV and dE/dP is 27.6 meV per GPa.", "The gap stays direct, so the least direct gap has nearly the same slope.", "In this method a strain lowers the structure's energy, so it is mechanically unstable, and these results are for it with its symmetry kept.", "A slope of under 1 eV in the volume is within the method's error, so even its sign is unsure."]}, "run_times": {"this_property": ["r²SCAN relaxation in a fixed cell, 9 runs (24 atoms, 96 k-points): from 11 s (1 step) to 31 s (7 steps) on 16 vCPUs (AMD EPYC), summing to 3.4 min.", "r²SCAN single point with band energies, 3 runs (24 atoms, 30 k-points, bands at 51 k-points): 10 to 12 s each on 16 vCPUs (AMD EPYC), summing to 33 s.", "Together these used 63 vCPU-minutes."]}}